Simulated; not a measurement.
{"formula": "Ca(NH3)2(BH4)2", "space_group": "Pbcn", "property": "effective masses", "method": {"name": "r²SCAN+rVV10 without spin–orbit coupling or phonons, as the bare bands' conductivity masses, averaged over each edge's carriers at 300 K", "program": "The DFT code and BoltzTraP2 26.3.1", "known_error": "In our tests against HSE06 with spin–orbit coupling, r²SCAN's mean masses were 8% off for the electrons of 12 semiconductors and 13% off for the holes of nine, which were mostly too light."}, "notes": ["The layers lie in the ab plane.", "A carrier's mass is the harmonic mean over directions.", "The distance to the next band is the least at one k-point, among the states within 0.1 eV of the edge.", "The remaining notes are on the crystal's structure and ground state.", "The gap in r²SCAN+rVV10 is typically 20 to 30% too narrow, by our tests."], "values": {"electron_mass_mₑ": 0.77, "electron_masses_by_direction_mₑ": {"along a": 0.6, "along c": 0.87, "along b": 0.92}, "electron_mass_within_layers_mₑ": 0.72, "electron_density_of_states_mass_mₑ": 0.77, "effective_density_of_conduction_states_at_300_K_per_cm3": 1.7e+19, "conduction_bottom_at": "Γ", "distance_to_the_next_conduction_band_eV": 0.28, "hole_mass_mₑ": 2.6, "hole_masses_by_direction_mₑ": {"along c": 1.4, "along b": 3.3, "along a": 7.0}, "hole_mass_within_layers_mₑ": 4.5, "hole_density_of_states_mass_mₑ": 3.1, "effective_density_of_valence_states_at_300_K_per_cm3": 1.4e+20, "valence_top_at": "Γ", "distance_to_the_next_valence_band_eV": 0.05}, "structure": {"cell": {"a": 6.371, "b": 8.074, "c": 12.039}, "sites": [["Ca", "4c", 0, 0.2483, 0.25], ["B", "8d", 0.2309, 0.4714, 0.6583], ["N", "8d", 0.2571, 0.2553, 0.9133], ["H", "8d", 0.0953, 0.4534, 0.1083], ["H", "8d", 0.1136, 0.2933, 0.886], ["H", "8d", 0.1022, 0.0193, 0.1085], ["H", "8d", 0.177, 0.3263, 0.6658], ["H", "8d", 0.2335, 0.1434, 0.9498], ["H", "8d", 0.2054, 0.1674, 0.4771], ["H", "8d", 0.2425, 0.0254, 0.7523]], "relaxed_in": "r²SCAN+rVV10", "starting_structure": "a calculated one from the Materials Project"}, "ground_state": {"method": "r²SCAN+rVV10", "program": "dft", "energy_above_hull_meV_per_atom": 0, "magnetic_order": "none"}, "run_times": {"this_property": ["r²SCAN+rVV10 single point with band energies, 6 runs (76 atoms, 18 k-points): from 11 s (bands at 24 k-points) to 57 s (bands at 320 k-points) on 16 vCPUs (AMD EPYC), summing to 3.6 min.", "BoltzTraP2, band interpolation and Boltzmann transport (76 atoms, 9 bands, 496 irreducible k-points): 8 s on 4 vCPUs (Intel Xeon).", "Together these used 58 vCPU-minutes."]}}